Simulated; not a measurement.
{"formula": "K2Ce(PO4)2", "space_group": "P2_1/c", "property": "band gap under pressure", "method": {"name": "r²SCAN, from cells of slightly less and more volume with the shape and atoms relaxed, at 0 K", "program": "dft", "known_error": "In our tests of r²SCAN on nine mostly stiff crystals without moments, the gap's dE/d ln V was on average 1.0 eV from the measured one and its dE/dP 7 meV per GPa, though a soft crystal's error per GPa can be many times that."}, "notes": ["The remaining notes are on the crystal's structure and ground state.", "The gap in r²SCAN is typically 20 to 30% too narrow, by our tests."], "caution": "The crystal's structure or ground state is in some doubt; see the notes after the results.", "structure": {"cell": {"a": 7.631, "b": 10.898, "c": 9.583, "beta": 117.09}, "sites": [["K", "4e", 0.1477, 0.1278, 0.0454], ["K", "4e", 0.3339, 0.1158, 0.4558], ["Ce", "4e", 0.2562, 0.6394, 0.2806], ["P", "4e", 0.0655, 0.6383, 0.8539], ["P", "4e", 0.4642, 0.6304, 0.6375], ["O", "4e", 0.0282, 0.0203, 0.7371], ["O", "4e", 0.0347, 0.2467, 0.2457], ["O", "4e", 0.0547, 0.6426, 0.0106], ["O", "4e", 0.2446, 0.6056, 0.5284], ["O", "4e", 0.2797, 0.6486, 0.8808], ["O", "4e", 0.4381, 0.0217, 0.7498], ["O", "4e", 0.4478, 0.1434, 0.9786], ["O", "4e", 0.4934, 0.7494, 0.7319]], "relaxed_in": "r²SCAN", "starting_structure": "a calculated one from the Materials Project"}, "values": {"gap_slope_with_pressure_meV_per_GPa": 35.7, "gap_slope_with_log_volume_eV": -1.97, "least_direct_gap_slope_with_log_volume_eV": -2.02, "hydrostatic_bulk_modulus_GPa": 55.2}, "measured": ["The measured bulk modulus is 52 ± 2.5 GPa, by high-pressure x-ray diffraction, on a powder (Errandonea et al., Crystal Growth & Design, 2023).", "A bulk modulus that is fitted to volumes under pressure depends on how fast the fit lets it rise with pressure, and can be off by several per cent. At room temperature it also tends to lie below its value at 0 K.", "Measured: bulk modulus 52 GPa (monoclinic, high-pressure powder XRD)."], "ground_state": {"method": "r²SCAN", "program": "dft", "energy_above_hull_meV_per_atom": 0, "band_gap_eV": 1.76, "magnetic_order": "none"}, "notes_on_the_results": {"notes": ["With 2% less and more volume (steps of 0.02 in ln V), and the shape and atoms relaxed, the pressure changes by +1.15 and −1.05 GPa, which is a bulk modulus of 55.2 GPa. Each 1% of volume changes a by 0.44%, b by 0.20% and c by 0.44%, and the angles too.", "The r²SCAN gap changes by +38 meV when squeezed and by −41 meV when stretched, so dE/d ln V is −1.97 eV and dE/dP is 35.7 meV per GPa.", "The least direct gap changes by +36 meV when squeezed and by −44 meV when stretched, so its dE/d ln V is −2.02 eV and its dE/dP is 36.6 meV per GPa.", "The remaining notes are on the crystal's structure and ground state.", "Learned potentials relaxed some other structures of this formula and put them higher, and DFT didn't calculate them, so one may still be lower."]}, "run_times": {"this_property": ["r²SCAN relaxation in a fixed cell, 9 runs (52 atoms, 60 k-points): from 27 s (3 steps) to 3.2 min (6 steps) on 16 vCPUs, summing to 11 min.", "r²SCAN single point with band energies, 3 runs (52 atoms, 20 k-points, bands at 58 k-points): 21 to 30 s each on 16 vCPUs (AMD EPYC), summing to 80 s.", "Together these used 3.3 vCPU-hours."]}}